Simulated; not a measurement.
{"formula": "PtAg", "space_group": "P-6m2", "property": "Bader charges", "method": {"name": "r²SCAN, with Bader's analysis of the density", "program": "our DFT code", "known_error": "In our tests on over 100 crystals, our DFT code's and VASP's mean charges of an element differed by 0.01 e in the median, and by about 0.3 e at most, in perchlorates, where our DFT code's match a calculation with all the electrons."}, "notes": ["A Bader charge is not an oxidation state: in a salt it's usually smaller, and in an alloy it also counts how the atoms share the space.", "Our own script averages the atoms' charges, and gives any maximum of the density on a bond between two like atoms of a non-metal or metalloid to those atoms.", "Electrons between the atoms, as in an electride, count as an atom's unless the density has a maximum there.", "The values leave out spin–orbit coupling."], "values": {"mean_charges_e": {"Pt": -0.23, "Ag": 0.23}, "mean_basin_volumes_Å3": {"Pt": 17.4, "Ag": 14.7}}, "structure": {"cell": {"a": 2.783, "c": 4.788}, "sites": [["Pt", "1a", 0, 0, 0], ["Ag", "1d", "1/3", "2/3", 0.5]], "relaxed_in": "r²SCAN", "starting_structure": "a calculated one from the Materials Project"}, "ground_state": {"method": "r²SCAN", "program": "our DFT code", "energy_above_hull_meV_per_atom": 11, "magnetic_order": "none"}, "notes_on_the_results": {"notes": ["The remaining notes are on the crystal's structure and ground state.", "The crystal lies 11 meV per atom above another structure of this formula, one from the Materials Project in space group R-3m."]}, "run_times": {"this_property": ["Our DFT code, r²SCAN single point with Bader charges (2 atoms, 8,064 k-points): 13 s on 4 vCPUs (AMD EPYC)."]}}